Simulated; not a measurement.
{"formula": "Cu2SnS3", "space_group": "Imm2", "property": "electron–phonon coupling and superconductivity", "method": {"name": "An attempt at harmonic phonons and their coupling to the electrons by linear response in PBEsol, with spin–orbit coupling, and then at the isotropic Eliashberg equations, with an assumed μ* of 0.13, the conventional value (arXiv:cond-mat/9604124), which we take at the phonons' root mean square energy", "program": "dft", "known_error": "In our tests on 11 heavy superconductors it gave 0.4 to 3.4 times the measured transition temperatures, and typically 0.8 times. Those runs had passed the checks that this one failed."}, "notes": ["The second relaxation has no spin–orbit coupling.", "It's in PBEsol since we don't run r²SCAN's linear response with spin–orbit coupling.", "The remaining notes are on the crystal's structure and ground state.", "r²SCAN puts Cu's and Ag's filled d levels too high, so such a compound's gap is typically 0.6 to 1.1 eV too narrow, and can close."], "caution": "Some of these results are doubtful; see the notes after them.", "values": {"electron_phonon_coupling_lambda": null, "superconducting_temperature_K": null}, "structure": {"cell": {"a": 3.877, "b": 11.489, "c": 5.384}, "sites": [["Cu", "4d", 0, 0.3289, 0], ["Sn", "2a", 0, 0, 0.0295], ["S", "2b", 0, 0.5, 0.2325], ["S", "4d", 0, 0.1761, 0.2736]], "relaxed_in": "r²SCAN", "starting_structure": "a calculated one from the Alexandria database"}, "ground_state": {"method": "r²SCAN", "program": "dft", "energy_above_hull_meV_per_atom": 19, "magnetic_order": "none"}, "notes_on_the_results": {"notes": ["No value is given. It is a semimetal or a poor metal, with a plasma energy of 0.3 eV in PBEsol, whose few carriers depend too much on the functional and the mesh.", "The run's numbers follow all the same. They may be far off.", "The DFT code relaxed the crystal again in PBEsol, where its volume is 2.3% smaller. Linear response gave its harmonic phonons and their coupling to the electrons, with spin–orbit coupling, on a mesh that stands for a supercell 11 Å wide. The electrons' smearing of 0.4 eV, with which the phonons were calculated, can hide a weak charge-density wave. For the sums over the Fermi surface, the phonons and their coupling were interpolated onto a much denser mesh.", "Coupling: λ = 0.02, with 0.02 states per eV per atom at PBEsol's Fermi level. The phonons that couple have a logarithmic mean of 10.7 meV and a root mean square of 21.1 meV, so λ⟨ω²⟩ = 9 meV². That product goes inversely as the mass of the atoms that move, so it weighs light atoms most, and compares the strength of scattering only between crystals of like masses. The highest phonon is 42.9 meV.", "Phonons under 8.4 meV give half of λ. By wavevector, the 2% of the zone that couples most strongly gives half. The three lowest of the 18 branches give 33%. By the atoms that move, Cu gives 0.01, Sn gives 0.01 and S gives 0.01.", "Transition: the isotropic Eliashberg equations give none down to 0.1 K with an assumed repulsion of μ* = 0.13, or even 0.10.", "The coupling makes the electrons 1 + λ = 1.02 times as heavy, and with that their heat capacity over the temperature is γ = 0.33 mJ/(mol K²) per formula unit. The bands alone give a plasma energy of E = 0.3 eV and a Fermi speed of v = 0.18 × 10⁶ m/s, in the mean over directions. With no isotropic transition, no gap, penetration depth or coherence length is given.", "With an eighth of the points on the mesh for the Fermi surface, λ comes out 81% higher. That is usually mostly the coarser mesh's own error, and no error bar. The density of states on the mesh for the Fermi surface is 9% above the converged one, so λ is probably about as much too high. The figure that is given for the states at the Fermi level is the converged one, and not the mesh's. The phonons' own mesh wasn't refined. The phonons were calculated directly at none of the wavevectors that would double the primitive cell, so an instability there could be missed. The usual correction of the interpolated phonons, from a finer mesh of k-points, couldn't be had, so they are interpolated plainly, which can put λ a fifth or more off."]}, "run_times": {"this_property": ["PBEsol single point, 2 runs (6 atoms): 6 s (72 k-points) and 20 s (960 k-points) on 4 vCPUs (Intel Xeon).", "PBEsol relaxation (6 atoms, 320 k-points, 6 steps): 23 s on 4 vCPUs (Intel Xeon).", "PBEsol+SOC DFPT electron–phonon coupling with its ground state, Boltzmann resistivity and Eliashberg equations (6 atoms, 243 k-points, 9-point q-mesh, 4,608-point fine k- and q-mesh): 53 min on 60 vCPUs (AMD EPYC).", "Together these used 53 vCPU-hours."]}}